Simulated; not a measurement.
{"material": "amorphous C₈₉Si₁₁ at 3.115 g/cm³", "nominal_atomic_percent": {"C": 89.0, "Si": 11.0}, "how_its_cells_were_made": "Learned potentials (NEPs) cooled 6 melts of about 100 atoms (starting temperature 4800 to 5500 K) at 43 to 720 K/ps, at the stated density. Of several coolings of each, the amorphous one of lowest energy was annealed by the learned potential PET-MAD. The amorphous ones were 6 from NEP89. VASP, in r²SCAN+rVV10 without spin, then relaxed each glass's atoms at 0 K. Springs hindered gas molecules from forming while it was hot. The density is an input. So fast a quench leaves far more dangling bonds than a real film has, and the composition may really crystallise or unmix.", "cell": "Number 3 of 6. One cell's values scatter about the glass's.", "atoms_in_the_cell": {"C": 89, "Si": 11}, "structure": {"method": "A learned potential's quench, last relaxed in r²SCAN+rVV10 by our DFT code.", "cubic_cell_side_angstrom": 9.023, "positions_angstrom": {"C": [[5.74, 5.83, 3.48], [7.22, 7.73, 6.03], [3.5, 3.86, 5.99], [1.19, 4.15, 0.73], [6.09, 3.31, 6.33], [4.62, 8.55, 1.23], [3.79, 6.61, 3.08], [5.04, 1.0, 1.18], [2.37, 5.9, 8.44], [6.64, 2.05, 6.07], [3.16, 8.38, 0.72], [8.02, 6.56, 5.44], [1.1, 1.34, 6.8], [3.76, 2.76, 5.08], [1.03, 5.29, 5.81], [5.09, 0.41, 4.14], [1.65, 3.28, 8.37], [4.42, 6.92, 5.54], [5.35, 5.16, 7.59], [6.82, 7.03, 3.25], [5.55, 3.7, 7.52], [4.15, 2.06, 2.28], [8.7, 7.05, 7.76], [7.34, 5.35, 6.1], [2.1, 3.36, 1.65], [3.76, 8.12, 5.81], [6.82, 0.92, 6.85], [2.93, 5.35, 3.15], [0.34, 0.0, 6.73], [7.42, 0.11, 1.93], [7.82, 0.6, 4.68], [4.82, 5.77, 2.31], [2.62, 0.93, 6.86], [1.17, 5.67, 0.41], [2.19, 8.63, 1.64], [0.61, 2.19, 8.02], [8.2, 6.59, 1.28], [0.35, 6.65, 6.22], [6.97, 2.53, 1.64], [8.73, 3.76, 3.41], [7.29, 2.01, 4.75], [3.0, 2.7, 8.53], [6.28, 8.14, 8.4], [6.6, 4.98, 0.83], [2.75, 1.53, 2.96], [6.04, 0.44, 7.98], [6.75, 5.76, 7.45], [5.8, 7.58, 0.77], [0.5, 6.68, 3.31], [7.8, 5.16, 1.74], [7.74, 4.86, 3.27], [8.12, 3.88, 8.68], [1.2, 8.0, 5.95], [0.05, 0.49, 3.89], [3.85, 4.65, 2.44], [2.51, 0.02, 3.0], [4.65, 6.47, 4.28], [0.31, 0.02, 0.18], [7.09, 7.26, 7.46], [6.35, 4.51, 3.87], [3.33, 1.36, 5.56], [5.01, 1.42, 8.67], [3.97, 3.54, 0.23], [3.47, 1.54, 8.05], [2.6, 2.05, 4.4], [0.46, 8.27, 8.03], [5.31, 2.94, 8.79], [8.72, 3.97, 1.06], [1.68, 2.2, 2.13], [6.31, 3.42, 0.82], [0.49, 6.94, 1.81], [8.87, 0.45, 2.36], [0.34, 1.35, 0.23], [4.15, 0.25, 5.19], [8.67, 6.13, 8.91], [7.49, 5.18, 8.6], [3.61, 3.41, 1.69], [8.48, 3.0, 4.67], [5.39, 6.05, 0.97], [8.08, 6.34, 3.86], [0.31, 1.75, 1.72], [8.57, 3.15, 7.67], [2.61, 8.38, 6.65], [0.71, 8.43, 1.49], [7.9, 0.07, 6.16], [6.54, 1.13, 1.63], [7.06, 7.63, 1.77], [8.42, 2.92, 2.05], [6.27, 4.51, 5.38]], "Si": [[1.24, 5.07, 3.87], [6.49, 8.38, 4.46], [4.1, 5.38, 8.86], [8.63, 4.07, 6.11], [2.33, 7.69, 8.26], [5.38, 2.4, 3.79], [0.86, 1.87, 4.94], [4.69, 5.23, 5.97], [4.14, 8.39, 2.98], [2.12, 4.56, 7.06], [1.23, 8.19, 4.11]]}}, "density": {"method": "It's an input.", "g_per_cm3": 3.11}, "pressure": {"method": "The static pressure at that density, in r²SCAN+rVV10 by our DFT code.", "known_error": "It was within 1.5 GPa of VASP's in 19 films. It depends on the quench, and isn't a prediction of a deposited film's stress.", "gpa": 9.0}, "thermal_conductivity": {"method": "Calculated by the harmonic theory of Allen and Feldman, in r²SCAN+rVV10 without spin, by our plane-wave PAW DFT code. That relaxed the cell's atoms again at its volume, to 0.003 eV/Å, and found its force constants by perturbation theory, at 500 eV and the k-point (¼, ¼, ¼). They were interpolated to 4×4×4 wavevectors. The long-ranged forces of the Born charges are left out in this cell, where the filled and empty levels at that k-point, which may be a defect's, lie within 0.5 eV, and the levels there are smeared by 0.05 eV. A mode's diffusivity sums its couplings to the others by the heat flux, and we gave that sum's delta function a Gaussian's standard deviation of 2.7 meV, which is four spacings of the lower half of the modes. The modes have Bose–Einstein statistics, and the structure is frozen at every temperature. Anharmonicity, the long free paths of sound waves, any electrons' heat and a film's interfaces are left out.", "known_error": "It failed its check, and can read far too low. For 17 films of silicon nitride, silicon and carbon at room temperature, it gave a median 0.7 of the measured value, and 0.4 to 1.0 for eight in ten. It told them apart no better than one constant does. Hydrogenated silicon came out at a third of the measured value, and a bulk diamond-like carbon at under a tenth. Three carbon films read 0.8 to 1.5 at room temperature, and 0.4 to 0.9 at 100 K.", "cautions": ["Some of these results are doubtful; see the notes after them."], "at_300_k_w_per_m_k": 1.72, "along_x_y_and_z_at_300_k_w_per_m_k": [1.56, 1.94, 1.65], "by_temperature_w_per_m_k": {"100 K": 0.438, "150 K": 0.805, "200 K": 1.16, "250 K": 1.46, "300 K": 1.72, "400 K": 2.1, "500 K": 2.34, "600 K": 2.5}, "notes_on_the_results": {"cautions": ["In this cell, halving or doubling the Gaussian changes the value at 300 K by 13%.", "In this cell, halving or doubling the Gaussian changes the value at 100 K by 39%."]}}, "run_times": ["r²SCAN+rVV10 relaxation, perturbation theory and Allen–Feldman sums in our DFT code (100 atoms): 325 s on 16 vCPUs (AMD EPYC)."]}